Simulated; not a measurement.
{"formula": "La8Ag2In", "space_group": "C2/m", "property": "Bader charges", "method": {"name": "r²SCAN, with Bader's analysis of the density", "program": "our DFT code", "known_error": "In our tests on over 100 crystals, our DFT code's and VASP's mean charges of an element differed by 0.01 e in the median, and by about 0.3 e at most, in perchlorates, where our DFT code's match a calculation with all the electrons."}, "notes": ["Sites are numbered by element in the order of the structure's list, and are given only where an element's atoms differ by 0.05 e or more.", "A Bader charge is not an oxidation state: in a salt it's usually smaller, and in an alloy it also counts how the atoms share the space.", "Our own script averages the atoms' charges, and gives any maximum of the density on a bond between two like atoms of a non-metal or metalloid to those atoms.", "Electrons between the atoms, as in an electride, count as an atom's unless the density has a maximum there."], "values": {"mean_charges_e": {"La": 0.58, "Ag": -1.46, "In": -1.73}, "charges_of_unlike_sites_e": {"La1": 0.86, "La2": 0.32, "La3": 0.99, "La4": 0.16}, "mean_basin_volumes_Å3": {"La": 31.4, "Ag": 33.0, "In": 43.1}}, "structure": {"cell": {"a": 17.12, "b": 5.469, "c": 8.852, "beta": 119.67}, "sites": [["La", "4i", 0.0972, 0, 0.4516], ["La", "4i", 0.1855, 0, 0.9698], ["La", "4i", 0.3552, 0, 0.7912], ["La", "4i", 0.4292, 0, 0.2746], ["Ag", "4i", 0.278, 0, 0.3848], ["In", "2a", 0, 0, 0]], "relaxed_in": "r²SCAN", "starting_structure": "a calculated one from the Alexandria database"}, "ground_state": {"method": "r²SCAN", "program": "our DFT code", "energy_above_hull_meV_per_atom": 33, "magnetic_order": "none"}, "run_times": {"this_property": ["Our DFT code, r²SCAN single point with Bader charges (11 atoms, 270 k-points): 22 s on 16 vCPUs (AMD EPYC)."]}}